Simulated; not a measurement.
{"formula": "(VO)2P2O7", "space_group": "Pbcn", "property": "lattice thermal conductivity", "of": {"temperature_K": 600}, "method": {"name": "the phonons' Boltzmann equation with three-phonon, four-phonon and isotope scattering but none by spins, and wave-like tunnelling between branches, on forces from r²SCAN+U", "program": "The DFT code, phono3py 4.13 and FourPhonon 1.3, with our own scripts for the force constants", "known_error": "In our test of r²SCAN near 300 K on 44 crystals that are bonded in three dimensions, it lay typically 13% above single crystals' measured values and 50% above polycrystals', and one in ten was off by a factor of 2. None of those was a metal or a magnet, or held hydrogen."}, "notes": ["The conductivity is a mean over directions, for the perfect lattice as it is at 0 K, whether or not that survives to this temperature.", "The force constants were fitted to the forces in 36 randomly displaced supercells, with Born charges found by perturbation theory with PBEsol+U, on the crystal as relaxed in that, with a U of 2.4 eV on V.", "The forces are those of the antiferromagnetic state that was calculated, at 0 K. Heat that the spins carry is left out, and so is their scattering of phonons. That scattering would lower the lattice's part, above all where the spins are disordered. In our test at 300 K, MnF₂, MnO and MnTe, and NiO and Fe₂O₃ with a U, came out at 0.7 to 1.4 times their measured conductivities, but Cr₂O₃ at 3.4 times.", "The strongest bonds set the cubic forces' share, which says little of a loosely held atom.", "The carriers' medians are weighted by the heat that each mode carries, and that of the free path needn't be the product of the other two. These medians follow whichever modes still carry the heat, so more scattering can raise them.", "Branches are counted from the lowest at each wavevector.", "The phonons' mesh has 75 wavevectors, and a listed mode's share of the heat is that of all its equivalent wavevectors together. The modes nearest Γ also stand for the longer waves that the mesh misses, so their shares, and those of the lowest frequencies, depend on the mesh. The four-phonon rates are sampled at random, so the lifetime and share of a mode that is scattered mostly that way can be far off.", "Tunnelling between branches is in the conductivity, and is left out of the shares of the heat and of the medians.", "An element's sites are numbered in the order in which the structure lists them.", "The heat capacity and the diffusivity too are the vibrations' alone.", "Wavevectors q are in the reciprocal axes of the conventional cell.", "The remaining notes are on the crystal's structure and ground state.", "The measured crystal that matches it was made under high pressure, and may be only metastable at normal pressure.", "r²SCAN+U can choose the wrong magnetic order, or give one to a crystal that really has none.", "A U can give moments to a compound with one d electron that really has none, as it does the metal SrVO₃, and VO₂, whose ions really pair."], "values": {"conductivity_W_per_m_K": 3.7, "conductivity_by_axis_W_per_m_K": {"a": 3.9, "b": 3.9, "c": 3.4}, "isotopically_pure_conductivity_W_per_m_K": 3.8, "conductivity_in_100_nm_grains_W_per_m_K": 3.0, "conductivity_by_axis_within_one_100_nm_grain_W_per_m_K": {"a": 3.2, "b": 3.0, "c": 2.8}, "frequency_below_which_heat_is_carried_in_100_nm_grains_cm-1": {"50%": 81, "90%": 618}, "percent_of_heat_by_the_lowest_three_branches_in_100_nm_grains": 64, "lattice_thermal_diffusivity_mm2_per_s": 1.2, "isochoric_heat_capacity_MJ_per_m3_K": 3.1, "heat_carriers": {"median_free_path_nm": 22, "median_speed_km_per_s": 3.7, "median_lifetime_ps": 4.5, "percent_of_heat_capacity_that_carries_half_the_heat": 0.48}, "frequency_below_which_heat_is_carried_cm-1": {"50%": 71, "90%": 361}, "percent_of_heat_by_frequency_cm-1": {"0 to 100": 73, "100 to 200": 10, "200 to 300": 5, "300 to 400": 2, "400 to 500": 1, "500 to 600": 1, "600 to 700": 0, "700 to 800": 0, "800 to 900": 2, "900 to 1000": 3, "over 1000": 2}, "percent_of_heat_by_branch": {"1": 31, "2": 24, "3": 17, "4": 1, "5": 1, "6": 1, "7 to 156": 25}, "modes_that_carry_the_most_heat": [{"branch": 1, "at": "q = (0, 1/3, 0)", "equivalent_wavevectors": 2, "frequency_cm-1": 44, "speed_km_per_s": 3.7, "lifetime_ps": 25, "percent_of_heat": 5.4}, {"branch": 2, "at": "q = (0, 0, 1/5)", "equivalent_wavevectors": 2, "frequency_cm-1": 34, "speed_km_per_s": 3.5, "lifetime_ps": 34, "percent_of_heat": 4.5}, {"branch": 1, "at": "q = (0, 0, 1/5)", "equivalent_wavevectors": 2, "frequency_cm-1": 32, "speed_km_per_s": 3.4, "lifetime_ps": 35, "percent_of_heat": 4.3}, {"branch": 2, "at": "q = (1/5, 1/3, 0)", "equivalent_wavevectors": 4, "frequency_cm-1": 56, "speed_km_per_s": 4.3, "lifetime_ps": 9.7, "percent_of_heat": 4.3}, {"branch": 1, "at": "q = (1/5, 1/3, 0)", "equivalent_wavevectors": 4, "frequency_cm-1": 52, "speed_km_per_s": 3.6, "lifetime_ps": 14, "percent_of_heat": 4.2}, {"branch": 3, "at": "q = (1/5, 0, 1/5)", "equivalent_wavevectors": 4, "frequency_cm-1": 76, "speed_km_per_s": 6.2, "lifetime_ps": 5.8, "percent_of_heat": 4.1}, {"branch": 1, "at": "q = (1/5, 0, 0)", "equivalent_wavevectors": 2, "frequency_cm-1": 29, "speed_km_per_s": 3.7, "lifetime_ps": 31, "percent_of_heat": 3.8}, {"branch": 1, "at": "q = (1/5, 1/3, 1/5)", "equivalent_wavevectors": 8, "frequency_cm-1": 65, "speed_km_per_s": 4.1, "lifetime_ps": 5.4, "percent_of_heat": 3.6}], "heat_capacity_weighted_anharmonic_linewidth_percent_of_frequency": 3.9, "cubic_forces_at_classical_thermal_displacements_percent_of_harmonic": 19, "four_phonon_percent_of_heat_carrying_phonons_scattering": 19, "tunnelling_percent_of_conductivity": 23}, "structure": {"cell": {"a": 8.396, "b": 9.525, "c": 7.448}, "sites": [["V", "8d", 0.1905, 0.0036, 0.0352], ["P", "8d", -0.0023, 0.2993, 0.543], ["O", "4c", 0, 0.6625, 0.25], ["O", "8d", 0.0001, 0.1368, 0.5282], ["O", "8d", 0.1554, 0.3524, 0.0358], ["O", "8d", 0.1446, 0.3641, 0.4626], ["O", "8d", 0.1808, 0.0316, 0.2489]], "relaxed_in": "r²SCAN+U (U = 1 eV on V)", "starting_structure": "a measured one from the Crystallography Open Database"}, "ground_state": {"method": "r²SCAN+U", "program": "dft", "energy_above_hull_meV_per_atom": 7, "magnetic_order": "antiferromagnetic"}, "notes_on_the_results": {"notes": ["The conductivity would be 24% higher without four-phonon scattering, and unchanged in the relaxation-time approximation.", "Our own correction for the longest sound waves, which phono3py's mesh samples poorly, gives 16% of the conductivity.", "The grains' walls are taken to scatter every phonon. The conductivity in grains includes 0.84 W/(m K) of tunnelling, which was calculated again with the walls' scattering added to the modes' widths. The values by axis within one grain include tunnelling.", "Tunnelling isn't calculated again for the mean values without four-phonon scattering and with one isotope of each element, but is held at 0.84 W/(m K).", "By the fitted force constants, the lowest optical mode at Γ is 85 cm⁻¹, with 88% of its kinetic energy on O (44% on O4 and 38% on O3) and 11% on P; and the lowest mode of the waves that double the cell, at q = (0, 1/2, 0), is 65 cm⁻¹, moving the atoms mostly along c, with 46% of its kinetic energy on O (13% on O3 and 11% on O5), 34% on V and 19% on P. A mode can be low because its atoms are heavy, so these shares needn't show which atom is held most loosely.", "A separate calculation of its harmonic spectrum, by frozen waves, found no imaginary mode at its own wavevectors."]}, "run_times": {"this_property": ["Drawing of randomly displaced supercells: 4 s on 4 vCPUs (Intel Xeon).", "r²SCAN+U single point, 40 runs (spin-polarised): from 38 s (156 atoms, 2 k-points) to 3.2 min (260 atoms, 4 k-points) on 16 vCPUs (AMD EPYC), summing to 61 min.", "PBEsol+U single point, 3 runs (52 atoms, spin-polarised): from 15 s (3×3×3 k-mesh) to 45 s (72 k-points) on 16 vCPUs (AMD EPYC), summing to 85 s.", "PBEsol+U search for the lowest filling of the orbitals (52 atoms, 4 k-points, spin-polarised, light settings): 33 s on 4 vCPUs (AMD EPYC).", "PBEsol+U relaxation (52 atoms, 3×3×3 k-mesh, spin-polarised, 6 steps): 40 s on 16 vCPUs (AMD EPYC).", "PBEsol+U single point with band energies, 2 runs (52 atoms, 72 k-points, spin-polarised): 68 s (bands at 38 k-points) and 90 s (bands at 44 k-points) on 16 vCPUs (AMD EPYC).", "PBEsol+U DFPT permittivity and Born charges with their ground state (52 atoms, 36 k-points, further k-points of its own for the field's response, spin-polarised): 2.5 min on 16 vCPUs (AMD EPYC).", "phono3py and FourPhonon, phonon Boltzmann transport with three-phonon scattering and randomly sampled four-phonon processes, after a fit of force constants to given forces (52 atoms, 75 three-phonon q-points): 10 min on 16 vCPUs (AMD EPYC).", "Together these used 21 vCPU-hours."]}}